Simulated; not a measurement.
{"formula": "Tl5PuSe4", "space_group": "C2/m", "property": "electric field gradients and quadrupole couplings", "method": {"name": "r²SCAN+rVV10", "program": "dft", "known_error": "In our tests on 74 crystals, none a known magnet or with a U, 83 quadrupole couplings lay typically 10% from the measured ones, but small ones can be far off, and in four salts with nearly degenerate d orbitals Fe's Mössbauer splittings were mostly 1.6 to 3 times too large."}, "notes": ["The gradients are for atoms at rest. Vzz is the tensor's principal value of largest size. A site's number counts its element's sites in the structure's order.", "Spin–orbit coupling is left out, which can move the gradients at and beside Tl and Pu. In our tests it moved some heavy elements' by next to nothing, and Bi's in Bi₂Se₃ by over half.", "We haven't compared a gradient at Tl1, Tl2 and Tl3 with measurement, so the known error doesn't cover it.", "The gradients are those of the magnetic state, whose order, uneven filling of the orbitals or slight distortion can give a site a gradient or an asymmetry that the structure's symmetry forbids. Where it makes a site's atoms differ, the largest is given.", "The remaining notes are on the crystal's structure and ground state.", "A partly filled 5f shell has several states in r²SCAN, and a calculation can end in one that is up to 0.1 eV per atom above the lowest, with another gap and another ranking of the magnetic orders.", "r²SCAN puts the filled 5f levels of plutonium too high and the empty ones too low, so the real gap may be much wider than r²SCAN's.", "The ground state's band edges weren't searched for again with spin–orbit coupling, so its gap with that may be too wide. The ground state's two gaps alone don't show whether spin–orbit coupling has inverted the bands.", "With spin–orbit coupling a gap in r²SCAN+rVV10 is usually too narrow, unless the bands are inverted, so it needn't be nearer the real one than the gap without.", "r²SCAN+rVV10 can choose the wrong magnetic order, or give one to a crystal that really has none."], "caution": "The crystal's structure or ground state is in some doubt; see the notes after the results.", "structure": {"cell": {"a": 18.636, "b": 4.358, "c": 8.414, "beta": 115.79}, "sites": [["Tl", "2a", 0, 0, 0], ["Tl", "4i", 0.2918, 0, 0.1857], ["Tl", "4i", 0.3511, 0, 0.7203], ["Pu", "2c", 0, 0, 0.5], ["Se", "4i", 0.1622, 0, 0.5352], ["Se", "4i", 0.4581, 0, 0.2399]], "relaxed_in": "r²SCAN+rVV10", "starting_structure": "a calculated one from the Alexandria database"}, "values": {"sites": {"Tl1": {"Vzz_1e21_V_per_m2": 17.9, "asymmetry": 0.2}, "Tl2": {"Vzz_1e21_V_per_m2": -12.9, "asymmetry": 0.15}, "Tl3": {"Vzz_1e21_V_per_m2": 9.08, "asymmetry": 0.57}, "Pu": {"Vzz_1e21_V_per_m2": null}, "Se1": {"Vzz_1e21_V_per_m2": -10.3, "asymmetry": 0.27, "Vzz_axis": "towards a neighbouring Pu"}, "Se2": {"Vzz_1e21_V_per_m2": 11.4, "asymmetry": 0.15, "Vzz_axis": "along a (towards a neighbouring Tl)"}}}, "ground_state": {"method": "r²SCAN+rVV10", "program": "dft", "energy_above_hull_meV_per_atom": 16, "magnetic_order": "antiferromagnetic"}, "notes_on_the_results": {"notes": ["In 10²¹ V/m², Vzz comes out as +12.1 (asymmetry 0.18) at Pu. That isn't given as a value, since the f shell may be partly filled, and this calculation can't be relied on for which of its orbitals are filled.", "By Löwdin's projections, Se1's p orbital along the axis of Vzz holds 1.56 electrons, and the two across it 1.46 each on average; Se2's p orbital along the axis of Vzz holds 1.42 electrons, and the two across it 1.55 each on average. These counts move charge from anions to cations, so they compare only between sites with like neighbours, and to about 0.03 electron. In our tests an imbalance of under 0.2 electron followed the gradient poorly.", "The remaining notes are on the crystal's structure and ground state.", "The ground state's moments on plutonium are the spins alone, without the orbital moments that spin–orbit coupling brings. The real moments on plutonium, and their order, may be quite different, or they may vanish."]}, "run_times": {"this_property": ["r²SCAN+rVV10 single point with electric field gradients (20 atoms, 80 k-points, spin-polarised): 3.2 min on 16 vCPUs (Intel Xeon).", "r²SCAN+rVV10 single point (20 atoms, 80 k-points, spin-polarised): 4.3 min on 16 vCPUs (Intel Xeon).", "Together these used 2.0 vCPU-hours."]}}